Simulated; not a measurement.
{"formula": "Ge4Te3Se", "space_group": "R3m", "property": "electronic permittivity and Born charges", "method": {"name": "HSE06 perturbation theory, with the ions held, on the structure from r²SCAN+rVV10", "program": "dft", "known_error": "In our tests of HSE06 on 19 crystals without moments, the electronic permittivity was typically 2% from the measured one, and at worst 35% too low."}, "notes": ["The indices and the reflectance, at normal incidence, hold well below the gap and above the vibrations, and the polarisability is by Clausius and Mossotti's relation. A single permittivity is a mean over directions, and the single index and the reflectance follow from the mean electronic permittivity. The principal indices are listed lowest first, and the birefringence is their spread.", "Tensors have x along a and y in the plane of a and b, and a Born tensor is that of the atom at its site's listed position, with a row for each direction of the field. An element's sites are numbered in the structure's order.", "The structure's stability wasn't tested in HSE06.", "The remaining notes are on the crystal's structure and ground state.", "The ground state's two gaps alone don't show whether spin–orbit coupling has inverted the bands."], "caution": "Some of these results are doubtful; see the notes after them.", "values": {"electronic_permittivity": 30.8, "refractive_index": 5.55, "principal_refractive_indices": [5.198, 5.716, 5.716], "birefringence": 0.518, "reflectance_below_the_gap": 0.482, "electronic_polarisability_Å3_per_formula_unit": 45.8, "electronic_permittivity_tensor": [[32.7, 0, 0], [0, 32.7, 0], [0, 0, 27.0]], "born_charges_e": [{"site": "Ge1", "mean": 4.79, "tensor": [[5.32, 0, 0], [0, 5.32, 0], [0, 0, 3.73]]}, {"site": "Ge2", "mean": 4.52, "tensor": [[4.87, 0.57, 1.43], [0.57, 5.53, -0.83], [1.48, -0.85, 3.17]]}, {"site": "Te", "mean": -5.09, "tensor": [[-5.47, -0.39, 0.09], [-0.39, -5.92, -0.05], [0.07, -0.04, -3.87]]}, {"site": "Se", "mean": -3.09, "tensor": [[-3.83, 0, 0], [0, -3.83, 0], [0, 0, -1.62]]}]}, "structure": {"cell": {"a": 8.236, "c": 10.785}, "sites": [["Ge", "3a", 0, 0, 0], ["Ge", "9b", 0.1575, 0.8425, 0.3335], ["Te", "9b", 0.1664, 0.8336, 0.802], ["Se", "3a", 0, 0, 0.4559]], "relaxed_in": "r²SCAN+rVV10", "starting_structure": "an ordered model of a disordered alloy, made by putting other elements into a structure from the Materials Project or the Crystallography Open Database and relaxing it with the learned potential PET-OMat"}, "ground_state": {"method": "r²SCAN+rVV10", "program": "dft", "energy_above_hull_meV_per_atom": 47, "magnetic_order": "none"}, "notes_on_the_results": {"notes": ["Where the gap without exact exchange is narrow or closed, as it is here, HSE06's electronic permittivity can be far off.", "Spin–orbit coupling may invert the bands, and these values, which leave it out, could then be far off.", "The remaining notes are on the crystal's structure and ground state.", "In r²SCAN+rVV10, a gap as narrow as this crystal's is often half the real one, or less."]}, "run_times": {"this_property": ["HSE06 single point (8 atoms, 50 k-points): 18 s on 16 vCPUs (AMD EPYC).", "HSE06 DFPT permittivity and Born charges with their ground state (8 atoms, 50 k-points, 1,200-point non-uniform k-mesh for the field's response in a reduced basis, 3×3×3 k-mesh for the exact exchange in that response): 50 min on 32 vCPUs (Intel Xeon).", "Together these used 27 vCPU-hours."]}}